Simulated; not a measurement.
{"formula": "LaIrI", "space_group": "P-3m1", "property": "band gap", "method": {"name": "HSE06, without phonons or spin–orbit coupling, but for the values that name the coupling", "program": "dft", "known_error": "In our tests HSE06 closed several narrow gaps, of up to 0.3 eV, and an optical one of 0.75 eV. A zero can also be false where the real crystal has a lower symmetry."}, "notes": ["The calculation keeps the crystal's symmetry, so it could miss a gap that needs orbitals or charges to order, or atoms to pair."], "structure": {"cell": {"a": 4.368, "c": 11.534}, "sites": [["La", "2c", 0, 0, 0.1652], ["Ir", "2d", "1/3", "2/3", 0.0029], ["I", "2d", "1/3", "2/3", 0.6463]], "relaxed_in": "r²SCAN+rVV10", "starting_structure": "a calculated one from the Alexandria database"}, "values": {"band_gap_eV": 0.0, "band_gap_with_spin_orbit_eV": 0.0}, "ground_state": {"method": "r²SCAN+rVV10", "program": "dft", "energy_above_hull_meV_per_atom": 0, "band_gap_eV": 0.0, "band_gap_with_spin_orbit_eV": 0.0, "magnetic_order": "none"}, "notes_on_the_results": {"notes": ["The valence and conduction bands overlap, by at least 0.45 eV.", "When HSE06 is made self-consistent with spin–orbit coupling, any gap is still under 0.05 eV."]}, "run_times": {"this_property": ["HSE06 single point, 2 runs (6 atoms, 72 k-points): 10 to 16 s each on 16 vCPUs (Intel Xeon).", "HSE06+SOC single point (6 atoms, 72 k-points): 3.9 min on 16 vCPUs (Intel Xeon).", "Together these used 69 vCPU-minutes."]}}